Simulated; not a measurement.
{"step": "I2* → 2 I*", "face": "NiAl(100)", "about": "Part of a network of reactions for the thermal atomic layer deposition of NiAl on itself. The slab was cut from the crystal at rev-vdW-DF2's lattice (a = 2.881 Å), and is 8.6 Å thick, with its lowest 57% of atoms held and Al outermost. In rev-vdW-DF2 its surface energy is 26% above that of the lowest face that was tried, (110), at chemical potentials midway between those of the film's equilibria with its two neighbouring solids. In rev-vdW-DF2's tests of this slab with Cl, CO and an adatom, a finer k-mesh than the energies' moved an energy of adsorption by up to 0.02 eV (1.4%), a wider cell (where the site was the same) by 0.007 eV (0.4%), and more held layers by 0.03 eV (1.9%), where the percentages are of those energies' mean size.", "method": "Plane-wave PAW DFT in our DFT code. rev-vdW-DF2 made the structures and vibrations, from starts that learned potentials proposed, and r²SCAN+rVV10, optB88-vdW and RPBE are single points on those structures. optB88-vdW is close kin to rev-vdW-DF2, so their agreement shows little, and RPBE has no dispersion, so it binds large fragments too weakly. A star marks what is adsorbed. Each fragment is alone in its cell on a clean face, where a film that grows is crowded and rough. Energies are electronic, with no zero-point energy unless they say so. The slab is Al48Ni36, with its lowest 48 atoms held, in a cell of 1.00 nm² by 27.5 Å, with a dipole correction. Its k-mesh is 2×2 shifted for structures and 3×3 shifted for energies, which are extrapolated from a Gaussian smearing of 0.2 eV. Each energy had a search for lower electronic states. rev-vdW-DF2's also tested for a magnet, and the other methods have spin only where it found one. Wavenumbers are with the slab held still, so by the reduced mass the stretch of a bond to one of its atoms is too low, by up to about half where that atom is much the lighter. Reactants and products are each at their lowest found, and apart, from runs that aren't among those timed here. Free molecules and solids were relaxed in rev-vdW-DF2 too, in cells and meshes of their own, and each method has one cutoff for them and the slab. Atoms count as bonded within 1.22 times the sum of their covalent radii plus 0.1 Å, and hollows of different stacking aren't told apart.", "search": "The learned potential PET-MAD began 18 scans and 40 guesses with the bonds half made, and refined the lowest, which it also tried at 24 other places. Another learned potential climbed from 32 copies of the lowest tops. DFT tried 2 of the lowest paths, and a lower one may exist. Moves between sites and conformers are taken to be faster than the step. One calculator jumped between all these structures, which is the likely cause of any warning on its trajectory's energy.", "known_errors": ["Against 15 barriers of small molecules on Ru, Rh, Ir and NiAl, derived from measurements (three are those of functionals that match molecular beams, one of them RPBE), the mean absolute error was 0.41 eV (46% of the mean size) in rev-vdW-DF2, 0.50 (55%) in r²SCAN+rVV10, 0.35 (39%) in optB88-vdW and 0.16 (18%) in RPBE. On average rev-vdW-DF2 put the 7 from the gas 0.56 eV (77%) too low, the 5 splittings on the surface 0.29 eV (31%) too low and the 3 recombinations 0.28 eV (22%) too high. In rev-vdW-DF2, 29 differences between them of over 0.2 eV (0.87 on average) were 58% off, and 86% had the right sign. So rev-vdW-DF2 missed our pass mark (0.2 eV and 25%, with differences under 50% off and 85% right in sign). RPBE met it. Trends between faces are barely tested. No measured case had a halogen, a precursor or a large ligand, or was on Mo or a silicide.", "A random 162 steps were searched again on PET-MAD alone, about three times as hard and from another seed. In rev-vdW-DF2 its top was over 0.1 eV lower (about 14% of a typical barrier) in 24, and that much higher in 11. Only 10 of the lower ones were converged saddles that lead to the products, and those were at most 0.5 eV lower.", "As a test of the program alone, VASP made r²SCAN+rVV10 single points on the same structures for 1099 steps of smaller fragments without spin. Its barriers differed from our DFT code's by a mean 0.004 eV (0.6% of their mean size), and by at most 0.03."], "outcome": "On the lowest proposed path DFT found no saddle, and its start relaxed straight to the products. The top is no stationary point: DFT relaxed it with its reacting coordinates held where PET-MAD's path was highest, and with springs on any other bond within the adsorbate that was about to part.", "in_rev-vdW-DF2": {"apart": {"I*": "I to 2 Al"}, "along_the_path": {"top": {"eV_against_the_top_on_the_structures_mesh": 0.0, "parting_I1–I2_Å": 3.3, "bonded": "I to 2 Al (×2)"}, "after": {"eV_against_the_top_on_the_structures_mesh": -0.5, "parting_I1–I2_Å": 4.55, "bonded": "I to 2 Al (×2)"}}, "at_the_top": {"bonds_to_the_slab_Å": {"I1–Al(s)": [2.74, 2.87], "I2–Al(s)": [2.71, 2.92]}, "own_bonds_Å": {"I1–I2": 3.3}, "bader_charge_e": -1.4, "bader_charges_e": {"I1": -0.7, "I2": -0.7}, "work_function_eV": {"clean": 4.22, "with_it": 4.29}, "largest_move_of_a_slab_atom_Å": 0.09, "wavenumbers_cm-1": "16 34 38 99 111 120", "structure_Å": "I1 0.00 0.00 2.38; I2 3.24 0.63 2.38; Al(s) 0.41 1.20 -0.05; Al(s) -1.14 -1.18 0.03; Al(s) 4.35 1.94 0.02; Al(s) 2.80 -0.44 -0.07"}}, "notes": ["I2* has no energy, as it relaxed to 2 I*.", "No barrier was sought between the gas and its adsorbed state."], "run_times": ["a search for a fragment's poses with the learned potential PET-MAD (86 atoms): 118 s on 16 vCPUs (Intel Xeon).", "a search for a step's saddles with the learned potential PET-MAD (86 atoms): 1,617 s on 16 vCPUs (Intel Xeon).", "rev-vdW-DF2 search for a saddle and its ends in our DFT code, with the learned potential PET-MAD choosing the steps (86 atoms): 3,028 s on 16 vCPUs (Intel Xeon).", "rev-vdW-DF2 relaxation of a slab in our DFT code (84 atoms): 53 s on 16 vCPUs (Intel Xeon).", "rev-vdW-DF2 single point on a slab in our DFT code, with a search for lower electronic states, 3 runs (84 to 86 atoms): 37 to 329 s each on 16 vCPUs (AMD EPYC, Intel Xeon).", "r²SCAN+rVV10 single point on a slab in our DFT code, with a search for lower electronic states, 2 runs (84 to 86 atoms): 130 s each on 16 vCPUs (AMD EPYC).", "optB88-vdW single point on a slab in our DFT code, with a search for lower electronic states, 2 runs (84 to 86 atoms): 73 to 82 s each on 16 vCPUs (Intel Xeon).", "RPBE single point on a slab in our DFT code, with a search for lower electronic states, 2 runs (84 to 86 atoms): 44 to 48 s each on 16 vCPUs (AMD EPYC, Intel Xeon).", "searches for saddles and their ends with a learned potential, and not DFT (86 atoms): 22 s on one shared H100.", "rev-vdW-DF2 relaxation of a held top in our DFT code, with the learned potential PET-MAD choosing the steps (86 atoms): 193 s on 16 vCPUs (AMD EPYC).", "rev-vdW-DF2 force constants of an adsorbate by finite differences in our DFT code (86 atoms): 217 s on 16 vCPUs (Intel Xeon)."]}